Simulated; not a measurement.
{"formula": "V2F7", "space_group": "C2/c", "property": "surface energy and band edges", "of": {"face": "(1 1 0)", "terminations": ["half a plane of F, with half a plane of F at 0.23 Å and V at 1.21 Å beneath it as cut", "half a plane of F, with half a plane of F at 0.15 Å and F at 1.25 Å beneath it as cut"]}, "method": {"name": "r²SCAN+U (U = 1 eV on V) on a slab", "program": "dft"}, "notes": ["The cut isn't flat, but goes round some atoms.", "The cut breaks 4.3 V–F (1.92 to 1.93 Å) bonds per nm², for the two new faces together.", "The slab's two sides differ, so its energy and stress are their means, and any pair of numbers is in the order of the terminations.", "In the slab's middle, the orbitals that have a U started from the crystal's own filling. Near its faces they went on from a thinner slab's, which had started from that too. The free atoms were slightly shaken. The outer ions' other fillings weren't searched, and one may lie lower.", "The slab is bare and stoichiometric. A learned potential (PET-OMat) chose its cut and starting positions, from which r²SCAN+U relaxed it, with its middle held.", "The remaining notes are on the crystal's structure and ground state.", "In our tests on five chlorides and bromides, the gap in r²SCAN with a U was up to 1.5 eV too narrow. We have tested no fluoride, whose gap may be several eV too narrow.", "r²SCAN+U can choose the wrong magnetic order, or give one to a crystal that really has none.", "With a U, an order of the d orbitals can distort a crystal far more than it really does."], "caution": "Some of these results are doubtful; see the notes after them.", "values": {"mean_surface_energy_J_per_m2": null, "ionisation_energy_eV": null, "electron_affinity_eV": null}, "structure": {"cell": {"a": 12.975, "b": 6.544, "c": 7.307, "beta": 123.98}, "sites": [["V", "4a", 0, 0, 0], ["V", "4c", 0.25, 0.25, 0], ["F", "4e", 0, 0.0992, 0.25], ["F", "8f", 0.1229, 0.2018, 0.0545], ["F", "8f", 0.1312, 0.1923, 0.6933], ["F", "8f", 0.2098, 0.4932, 0.4532]], "relaxed_in": "r²SCAN+U (U = 1 eV on V)", "starting_structure": "a calculated one from the Materials Project", "slab": {"atoms": 54, "thickness_A": 16.8, "surface_cell": {"a": 7.31, "b": 7.29, "gamma": 59.7}}}, "ground_state": {"method": "r²SCAN+U", "program": "dft", "energy_above_hull_meV_per_atom": 7, "magnetic_order": "antiferromagnetic"}, "notes_on_the_results": {"notes": ["Those differ slightly, which adds to the error of any difference between the runs, and can by itself fail a check.", "The slab, or the cell that it's set against, may not have kept the crystal's state of spins and orbitals. So its figures are unreliable, and none is given as a value.", "The remaining notes are on the crystal's structure and ground state.", "The crystal's relaxation began in space group Imma with 18 atoms in the primitive cell, and didn't keep that symmetry."], "on_the_method": {"known_error": "None applies, since it gives no value."}}, "run_times": {"this_property": ["The learned potential PET-OMat, first guess at the structure, which DFT may not use (18 atoms): 7 s on 4 vCPUs (AMD EPYC).", "The learned potential PET-OMat, screening and relaxations of candidate slabs, 4 runs: from 2.8 min (at most 96 atoms, 1 face) to 9.5 min (at most 96 atoms, 12 faces) on 16 vCPUs, summing to 19 min.", "r²SCAN+U single point, 29 runs (spin-polarised): from 6 s (18 atoms, 45 k-points) to 39 min (54 atoms, 64 k-points, cell with vacuum) on 16 vCPUs, summing to 2.7 h.", "r²SCAN+U relaxation in a fixed cell, 18 runs (spin-polarised): from 17 s (18 atoms, 48 k-points, 5 steps) to 16 min (72 atoms, 6 k-points, cell with vacuum, 14 steps) on 16 vCPUs, summing to 77 min.", "r²SCAN+U single point with band energies (54 atoms, 16 k-points, bands at 20 k-points, spin-polarised, cell with vacuum): 4.0 min on 16 vCPUs (Intel Xeon).", "r²SCAN+U single point with band energies (18 atoms, 30 k-points, bands at 1 k-point, spin-polarised): 26 s on 4 vCPUs (Intel Xeon).", "r²SCAN+U relaxation in a fixed cell (36 atoms, 9 k-points, spin-polarised, cell with vacuum, 15 steps): 35 min on 16 vCPUs (Intel Xeon).", "HSE06 single point with band energies (18 atoms, 30 k-points, bands at 3 k-points, spin-polarised): 55 s on 16 vCPUs (AMD EPYC).", "HSE06 single point (36 atoms, 12 k-points, spin-polarised, cell with vacuum): 3.5 h on 16 vCPUs (Intel Xeon).", "Together these used 135 vCPU-hours.", "These runs were for 7 cuts of its faces together."]}}